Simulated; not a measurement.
{"formula": "AgZnCo2F8", "space_group": "Cmmm", "property": "phonon spectrum", "method": {"name": "harmonic phonons by finite displacements in r²SCAN+U", "program": "Our DFT code for the forces and phonopy 4.13 for the interpolation, with our own scripts for the force constants and sums", "known_error": "In our tests of r²SCAN, 11 of 136 crystals with a measured structure had an imaginary mode, and in 7 crystals whose lowest mode was at 20i to 73i cm⁻¹, VASP's lay within 9 cm⁻¹ of it."}, "notes": ["The force constants are from frozen waves at 8 distinct wavevectors, on a superlattice that is at least 9 Å across.", "Its magnetic state has less symmetry than its space group, as has any distortion that comes with it, which can split modes, and where it makes two kinds of one named point, the softer is listed.", "The LO–TO splitting is from Born charges and ε∞ found by perturbation theory in our DFT code with PBEsol+U, on the crystal as relaxed in PBEsol+U, with a U of 5 eV on Ag and 3.32 eV on Co, so the longitudinal modes and the highest frequency are less sure than the rest.", "The zone's boundary is listed only where a wave doubles the cell.", "A negative frequency is an imaginary one.", "Wavevectors q are in the reciprocal axes of the conventional cell.", "The remaining notes are on the crystal's structure and ground state.", "r²SCAN+U can choose the wrong magnetic order, or give one to a crystal that really has none."], "caution": "Some of these results are doubtful; see the notes after them.", "values": {"has_imaginary_modes": true, "most_imaginary_frequency_cm-1": -33, "most_imaginary_at": "q = (1, 0, 1/2)", "highest_frequency_cm-1": 511, "optical_frequencies_at_gamma_cm-1": [28, 50, 86, 123, 130, 141, 144, 150, 155, 159, 171, 181, 182, 216, 224, 235, 243, 261, 264, 304, 316, 326, 331, 346, 362, 363, 375, 395, 395, 421, 428, 436, 493], "frequencies_at_zone_boundary_cm-1": {"q = (1, 0, 1/2)": [-33, 62, 62, 90, 101, 112, 117, 131, 132, 135, 138, 148, 172, 178, 186, 195, 218, 238, 238, 250, 265, 287, 295, 313, 318, 327, 329, 335, 380, 387, 409, 412, 421, 430, 471, 478], "q = (0, 0, 1/2)": [-17, 58, 61, 62, 92, 100, 136, 143, 143, 143, 147, 155, 186, 187, 202, 206, 211, 220, 227, 240, 241, 250, 281, 299, 326, 343, 352, 382, 384, 389, 393, 409, 415, 434, 470, 496], "q = (1/2, 1/2, 0)": [18, 70, 83, 100, 104, 106, 133, 142, 145, 147, 152, 153, 165, 170, 178, 179, 185, 232, 238, 260, 266, 272, 280, 298, 312, 326, 326, 334, 353, 373, 388, 389, 454, 465, 488, 507], "q = (1, 0, 0)": [45, 54, 64, 75, 81, 92, 114, 116, 129, 136, 144, 160, 165, 172, 181, 188, 192, 212, 224, 261, 272, 293, 298, 325, 330, 332, 339, 346, 375, 393, 396, 402, 420, 445, 465, 476], "q = (1/2, 1/2, 1/2)": [81, 94, 98, 106, 110, 116, 116, 132, 141, 158, 165, 166, 172, 185, 192, 194, 204, 211, 236, 237, 248, 270, 292, 301, 309, 320, 328, 328, 335, 379, 395, 400, 452, 457, 493, 504]}, "dispersion_cm-1": {"(ζ, 0, 0)": {"ζ = 0": [0, 0, 0, 28, 50, 87, 123, 130, 141, 144, 151, 155, 159, 171, 182, 193, 216, 224, 235, 243, 262, 264, 304, 316, 326, 332, 347, 362, 364, 375, 395, 395, 428, 433, 444, 493], "ζ = 5/12*": [-57, -19, 77, 78, 82, 112, 122, 127, 134, 135, 149, 154, 167, 170, 170, 181, 212, 223, 241, 258, 260, 264, 282, 311, 317, 325, 339, 353, 363, 373, 388, 396, 420, 451, 461, 507], "ζ = 1/2*": [-54, -9, 75, 82, 90, 105, 129, 132, 134, 136, 149, 153, 164, 168, 171, 174, 207, 223, 247, 257, 263, 264, 282, 311, 318, 326, 337, 353, 366, 373, 386, 396, 418, 454, 464, 506], "ζ = 1": [45, 54, 64, 75, 81, 92, 114, 116, 129, 136, 144, 160, 165, 172, 181, 188, 192, 212, 224, 261, 272, 293, 298, 325, 330, 332, 339, 346, 375, 393, 396, 402, 420, 445, 465, 476]}, "(0, ζ, 0)": {"ζ = 0": [0, 0, 0, 28, 50, 86, 124, 130, 141, 144, 150, 159, 171, 181, 182, 182, 216, 224, 235, 243, 261, 264, 304, 316, 326, 331, 347, 362, 363, 375, 395, 421, 428, 435, 445, 493], "ζ = 1/12*": [-11, 12, 31, 37, 52, 85, 125, 130, 139, 144, 151, 159, 171, 181, 182, 183, 217, 225, 233, 240, 264, 266, 303, 317, 327, 332, 342, 362, 364, 376, 395, 421, 428, 430, 454, 492], "ζ = 1/2*": [49, 62, 63, 96, 98, 113, 129, 132, 135, 144, 146, 152, 170, 174, 181, 191, 206, 218, 221, 240, 278, 287, 289, 306, 322, 335, 342, 345, 352, 373, 397, 427, 439, 451, 473, 498], "ζ = 1": [45, 54, 64, 75, 81, 92, 114, 116, 129, 136, 144, 160, 165, 172, 181, 188, 192, 212, 224, 261, 272, 293, 298, 325, 330, 332, 339, 346, 375, 393, 396, 402, 420, 445, 465, 476]}, "(0, 0, ζ)": {"ζ = 0": [0, 0, 0, 29, 50, 86, 123, 130, 141, 144, 150, 155, 159, 171, 181, 182, 216, 224, 235, 243, 261, 264, 305, 318, 331, 347, 352, 363, 375, 388, 395, 396, 421, 436, 474, 493], "ζ = 5/24*": [-36, 24, 60, 62, 65, 100, 117, 133, 136, 148, 153, 156, 165, 177, 186, 196, 204, 228, 232, 242, 249, 258, 304, 317, 320, 347, 349, 374, 377, 390, 393, 400, 420, 435, 472, 494], "ζ = 1/4*": [-34, 29, 63, 66, 75, 94, 126, 129, 137, 148, 151, 160, 170, 179, 190, 198, 201, 228, 232, 242, 244, 257, 303, 312, 320, 346, 349, 376, 378, 390, 393, 402, 419, 435, 472, 495], "ζ = 1/2": [-17, 58, 61, 62, 92, 100, 136, 143, 143, 143, 147, 155, 186, 187, 202, 206, 211, 220, 227, 240, 241, 250, 281, 299, 326, 343, 352, 382, 384, 389, 393, 409, 415, 434, 470, 496]}}, "density_of_states": {"bin_width_cm-1": 40, "percent_of_modes": [1, 6, 10, 15, 12, 9, 7, 8, 11, 7, 5, 5, 4], "percent_imaginary": 0.4}, "mean_frequency_cm-1": null, "zero_point_energy_meV_per_atom": null, "vibrational_entropy_J_per_K_mol_atoms": null, "isochoric_heat_capacity_J_per_K_mol_atoms": null}, "structure": {"cell": {"a": 6.71, "b": 6.651, "c": 6.611}, "sites": [["Ag", "2a", 0, 0, 0], ["Zn", "2d", 0, 0, 0.5], ["Co", "4l", 0, 0.5, 0.2594], ["F", "4i", 0, 0.3155, 0], ["F", "4j", 0, 0.3037, 0.5], ["F", "8o", 0.206, 0, 0.2743]], "relaxed_in": "r²SCAN+U (U = 2.3 eV on Co)", "starting_structure": "a calculated one from the Alexandria database"}, "ground_state": {"method": "r²SCAN+U", "program": "our DFT code", "energy_above_hull_meV_per_atom": 30, "magnetic_order": "antiferromagnetic"}, "notes_on_the_results": {"notes": ["There are imaginary modes at 2 of the 8 wavevectors that were calculated. The lowest calculated mode is 33i cm⁻¹ at q = (1, 0, 1/2). It has 71% of its kinetic energy on F, 16% on Co and 13% on Zn. F moves furthest. So the crystal would distort at 0 K, unless zero-point motion prevents it. Heat can make such a structure stable, which harmonic phonons can't show. The interpolation between the waves goes down to 56i cm⁻¹, which may be its own error.", "The optical frequencies at Γ are without the shift of the longitudinal modes, which takes none above the highest.", "The sums over the modes don't count as values, since they need every mode to be real. With every imaginary mode, which is 0.4% of all, taken as a real one of the same size, the sums over the zone give a mean frequency of 245 cm⁻¹, a zero-point energy of 45.5 meV per atom, and at 298 K an entropy of 26.6 and a heat capacity of 21.8 J/(K·mol of atoms).", "The forces are those of its calculated antiferromagnetic order at 0 K.", "The dispersion's lines are in the reciprocal axes of the conventional cell, and run from Γ up to the wave that doubles the primitive cell. A point with * is interpolated, which is least sure for the lowest branches, and can make a real mode imaginary. At ζ = 0 the longitudinal modes have their shift for that direction. On a superlattice under 10 Å across, a low mode with * can be off by half or more, as one was in our test of HfVGe. A mode with * that lies below the lowest calculated one may be the interpolation's own error. The moments make some equivalent directions unlike. Each line is only one of those, and its indices don't say which. Here the interpolation may well make the lowest modes too soft.", "The remaining notes are on the crystal's structure and ground state.", "In its magnetic order, a distortion shifts atoms by up to 0.01 Å, which is averaged out in the structure that is given.", "The crystal has moments on Ag, which has no U, and in our tests on such compounds the gap in r²SCAN+U was typically a third of HSE06's."]}, "run_times": {"this_property": ["Our DFT code, r²SCAN+U single point, 178 runs (spin-polarised): from 1.9 min (24 atoms, 240 k-points) to 7.1 min (48 atoms, 120 k-points) on 16 vCPUs (AMD EPYC), summing to 11 h.", "Our DFT code, PBEsol+U single point, 4 runs (24 atoms, spin-polarised): from 11 s (16 k-points, light settings) to 26 s (36 k-points) on 4 vCPUs (AMD EPYC), summing to 78 s.", "Our DFT code, PBEsol+U single point, 2 runs (24 atoms, spin-polarised): 28 s (128 k-points) and 32 s (120 k-points) on 16 vCPUs (AMD EPYC).", "Our DFT code, PBEsol+U search for the lowest filling of the orbitals, 2 runs (24 atoms, 12 k-points, spin-polarised, light settings): 18 s to 4.2 min each on 4 vCPUs (AMD EPYC).", "Our DFT code, PBEsol+U relaxation (24 atoms, 72 k-points, spin-polarised, 8 steps): 47 s on 16 vCPUs (AMD EPYC).", "Our DFT code, PBEsol+U single point with band energies, 2 runs (24 atoms, 120 k-points, spin-polarised): 31 s (bands at 25 k-points) and 54 s (bands at 121 k-points) on 16 vCPUs (AMD EPYC).", "Our DFT code, PBEsol+U DFPT permittivity and Born charges with their ground state (24 atoms, 120 k-points, 240-point k-mesh for the field's response in a reduced basis, spin-polarised): 9.5 min on 32 vCPUs (AMD EPYC).", "phonopy, phonon spectrum and thermal properties from given force constants (12 atoms): 3 s on 4 vCPUs (AMD EPYC).", "phonopy, phonon density of states from given force constants (12 atoms): 2 s on 4 vCPUs (AMD EPYC).", "phonopy, phonon dispersion from given force constants (12 atoms): 1 s on 4 vCPUs (AMD EPYC).", "Together these used 185 vCPU-hours."]}}